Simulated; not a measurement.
{"formula": "Tl2Zr2S5", "space_group": "C2/c", "property": "electric field gradients and quadrupole couplings", "method": {"name": "r²SCAN+rVV10", "program": "dft", "known_error": "In our tests on 74 crystals, 83 quadrupole couplings of various elements lay typically 10% from the measured ones, and within 25% four times in five, though small ones can be far off."}, "notes": ["The gradients are for atoms at rest. Vzz is the tensor's principal value of largest size. A coupling is the size of eQVzz/h, for the isotope's tabulated quadrupole moment Q (Stone, IAEA, INDC(NDS)-0833, 2021). A site's number counts its element's sites in the structure's order.", "Spin–orbit coupling is left out, which can move the gradients at and beside Tl. In our tests it moved some heavy elements' by next to nothing, and Bi's in Bi₂Se₃ by over half.", "We haven't compared a gradient at Tl with measurement, so the known error doesn't cover it.", "The remaining notes are on the crystal's structure and ground state.", "The gap in r²SCAN+rVV10 is typically 20 to 30% too narrow, by our tests."], "caution": "Some of these results are doubtful; see the notes after them.", "values": {"sites": {"Tl": {"Vzz_1e21_V_per_m2": -7.76, "asymmetry": 0.56}, "Zr": {"Vzz_1e21_V_per_m2": 6.66, "asymmetry": 0.48, "isotope": "91Zr", "quadrupole_coupling_size_MHz": 28.3, "highest_NQR_line_MHz": 8.16}, "S1": {"Vzz_1e21_V_per_m2": 0.77, "asymmetry": 0.45, "Vzz_axis": "at 50° to its shortest bond (to Zr)", "isotope": "33S", "quadrupole_coupling_size_MHz": 1.29, "highest_NQR_line_MHz": 0.669}, "S2": {"Vzz_1e21_V_per_m2": -1.9, "asymmetry": 0.81, "Vzz_axis": "at 67° to its shortest bond (to Zr)", "isotope": "33S", "quadrupole_coupling_size_MHz": 3.19, "highest_NQR_line_MHz": 1.76}, "S3": {"Vzz_1e21_V_per_m2": -1.21, "asymmetry": 0.97, "isotope": "33S", "quadrupole_coupling_size_MHz": 2.03, "highest_NQR_line_MHz": 1.16}}}, "structure": {"cell": {"a": 11.042, "b": 7.351, "c": 12.13, "beta": 107.94}, "sites": [["Tl", "8f", 0.203, 0.1646, 0.3111], ["Zr", "8f", 0.0895, 0.3326, 0.9405], ["S", "4e", 0, 0.8279, 0.25], ["S", "8f", 0.0144, 0.3628, 0.1129], ["S", "8f", 0.2023, 0.0433, 0.0428]], "relaxed_in": "r²SCAN+rVV10", "starting_structure": "a calculated one from the Open Quantum Materials Database"}, "ground_state": {"method": "r²SCAN+rVV10", "program": "dft", "energy_above_hull_meV_per_atom": 68, "magnetic_order": "none"}, "notes_on_the_results": {"notes": ["By Löwdin's projections, S1's p orbital along the axis of Vzz holds 1.57 electrons, and the two across it 1.58 each on average; S2's p orbital along the axis of Vzz holds 1.56 electrons, and the two across it 1.55 each on average; S3's p orbital along the axis of Vzz holds 1.54 electrons, and the two across it 1.54 each on average. These counts move charge from anions to cations, so they compare only between sites with like neighbours, and to about 0.03 electron. In our tests an imbalance of under 0.2 electron followed the gradient poorly.", "Where the asymmetry is near 1, Vzz's sign and axis say little."]}, "run_times": {"this_property": ["r²SCAN+rVV10 single point with electric field gradients (18 atoms, 96 k-points): 15 s on 16 vCPUs (Intel Xeon).", "r²SCAN+rVV10 single point (18 atoms, 96 k-points): 22 s on 16 vCPUs (Intel Xeon).", "Together these used 9.9 vCPU-minutes."]}}